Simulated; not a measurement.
{"formula": "C5H4MnN2O5", "space_group": "P2_1", "property": "relaxed structure and formation energy", "method": {"name": "r²SCAN+rVV10", "program": "dft", "known_error": "On molecular and organic crystals with hydrogen in our tests, none with a Hubbard U, it put 14 formation energies 0.1 eV per atom below their measured enthalpies, and made volumes 5% too small, on average. Its competing phases and elements may have used one too. Put on one zero, their energies agreed within 0.13 meV per atom in nine of ten, but about one magnetic run in fifty ended in another state."}, "notes": ["The hull is built from a list of measured and predicted phases of these elements, in the same method. Most of those were relaxed by a learned potential and then loosely by DFT, which in a few left the potential's cell as it was.", "In our tests the cohesive energies of 22 transition metals missed by 0.4 eV per atom on average, and a compound carries its elements' errors in proportion.", "The formation energy leaves out zero-point energy, which matters with so much hydrogen, and in our tests those of compounds rich in N–H bonds lay 0.06 to 0.19 eV per atom below their measured enthalpies.", "An organic compound can lie far above the hull and still keep, since its bonds change only over high barriers.", "The groups are judged by their atoms' distances, and leave out bonds to metals.", "A label such as C1 counts that element's sites, in the structure's order.", "The formation energy is relative to antiferromagnetic δ-Mn (lower in r²SCAN+rVV10 than its usual form), graphite, O₂ molecules, N₂ molecules and H₂ molecules.", "Our list of phases has no other structure of this formula, so none was compared.", "Without a U, the gap in r²SCAN+rVV10 of a compound with moments on an open d shell can be several times too narrow.", "r²SCAN+rVV10 can choose the wrong magnetic order, or give one to a crystal that really has none."], "structure": {"cell": {"a": 7.035, "b": 7.152, "c": 7.728, "beta": 117.66}, "sites": [["Mn", "2a", 0.2183, -0.002, 0.3438], ["C", "2a", 0.0667, 0.3241, 0.044], ["C", "2a", 0.1184, 0.7422, 0.6193], ["C", "2a", 0.147, 0.8213, 0.9644], ["C", "2a", 0.2211, 0.7885, 0.8292], ["C", "2a", 0.4916, 0.8503, 0.1183], ["O", "2a", 0.0657, 0.1718, 0.4623], ["O", "2a", 0.0778, 0.3928, 0.8994], ["O", "2a", 0.2295, 0.2571, 0.1918], ["O", "2a", 0.231, 0.7757, 0.5328], ["O", "2a", 0.4559, 0.5325, 0.4479], ["N", "2a", 0.3177, 0.8616, 0.1418], ["N", "2a", 0.4394, 0.8099, 0.9316], ["H", "2a", 0.3552, 0.6127, 0.4688], ["H", "2a", 0.3447, 0.3654, 0.7693], ["H", "2a", 0.3747, 0.4299, 0.3621], ["H", "2a", 0.4531, 0.2929, 0.1228]], "relaxed_in": "r²SCAN+rVV10", "before_relaxation": {"source": "a measured one from the Crystallography Open Database", "space_group": "P2_1", "cell": {"a": 7.056, "b": 7.553, "c": 7.626, "beta": 117.36}, "sites": [["Mn", "2a", 0.2119, 0, 0.3377], ["C", "2a", 0.0667, 0.3257, 0.0535], ["C", "2a", 0.1253, 0.7306, 0.6118], ["C", "2a", 0.1488, 0.8189, 0.9574], ["C", "2a", 0.2237, 0.7813, 0.8248], ["C", "2a", 0.4893, 0.8535, 0.112], ["O", "2a", 0.0465, 0.1469, 0.4622], ["O", "2a", 0.0815, 0.4018, 0.9159], ["O", "2a", 0.2245, 0.2554, 0.1994], ["O", "2a", 0.2276, 0.7748, 0.5206], ["O", "2a", 0.4625, 0.5338, 0.4463], ["N", "2a", 0.3169, 0.8669, 0.1362], ["N", "2a", 0.4406, 0.8063, 0.9268], ["H", "2a", 0.367, 0.5934, 0.458], ["H", "2a", 0.3728, 0.374, 0.7892], ["H", "2a", 0.402, 0.4424, 0.378], ["H", "2a", 0.4703, 0.2938, 0.1202]]}}, "values": {"formation_energy_eV_per_atom": -0.803, "energy_above_hull_meV_per_atom": 126, "cohesive_energy_eV_per_atom": 5.23, "band_gap_eV": 1.85, "gap_is_direct": false, "least_direct_gap_eV": 1.89, "density_g_per_cm3": 2.19, "volume_Å3_per_atom": 10.13, "magnetic_order": "antiferromagnetic", "kind_of_order_is_decided_in_this_method": true, "net_moment_μB_per_formula_unit": 0.0, "covalent_groups_of_non_metals_per_formula_unit": {"C5H2N2O4": 1, "H2O": 1}, "dimensions_of_bonding": 2, "is_polar": true, "nearest_neighbours_Å": {"O–H": 0.98, "N–H": 1.03, "C–H": 1.08, "C–O": 1.25, "C–N": 1.32, "Mn–O": 2.11}, "neighbours": {"Mn": "5 O at 2.11 to 2.22 Å and 1 N at 2.21 Å [MnO₅N octahedron, angles 74 to 103°]", "C1 and C2": "2 O at 1.25 to 1.28 Å (123 to 124° apart) and 1 C at 1.47 to 1.48 Å", "C3 and C4": "1 N at 1.37 Å and 2 C at 1.39 to 1.48 Å", "C5": "1 H at 1.08 Å and 2 N at 1.32 and 1.34 Å (N–C–N 111°)", "O1, O2, O3 and O4": "1 C at 1.25 to 1.28 Å and 1 Mn at 2.11 to 2.22 Å (C–O–Mn 118 to 131°)", "O5": "2 H at 0.98 Å (108° apart) and 1 Mn at 2.12 Å", "N1": "2 C at 1.32 and 1.37 Å (107° apart) and 1 Mn at 2.21 Å", "N2": "1 H at 1.03 Å and 2 C at 1.34 and 1.37 Å (C–N–C 109°)", "H1 and H3": "1 O at 0.98 Å, facing 1 O at 1.66 to 1.75 Å (O–H···O 168 to 175°)", "H2": "1 C at 1.08 Å", "H4": "1 N at 1.03 Å, facing 1 O at 1.90 Å (N–H···O 173°)"}, "lowest_mixture_of_other_formulas": [{"formula": "MnCO3", "space_group": "R-3c", "share_of_atoms": 0.294, "formation_energy_eV_per_atom": -1.782, "structure_is_from": "the Materials Project"}, {"formula": "NH4HCO3", "space_group": "Pccn", "share_of_atoms": 0.294, "formation_energy_eV_per_atom": -0.965, "structure_is_from": "the Materials Project"}, {"formula": "C", "share_of_atoms": 0.191}, {"formula": "NH4CH2O2N", "space_group": "Ibam", "share_of_atoms": 0.162, "formation_energy_eV_per_atom": -0.731, "structure_is_from": "the Materials Project"}, {"formula": "N2", "space_group": "P4_2/mnm", "share_of_atoms": 0.059, "formation_energy_eV_per_atom": -0.047, "structure_is_from": "the Materials Project"}], "energy_above_that_mixture_meV_per_atom": 126}, "measured": ["Measured at an unlisted temperature: a = 7.056 Å, b = 7.553 Å, c = 7.626 Å and β = 117.36° (Gao et al., Acta Crystallographica E, 2004; COD 2204928). The relaxed volume is 4.6% smaller. In the measured cell, the relaxed fractional coordinates put every atom within 0.23 Å of its measured place.", "Measured: volume 10.62 Å³/atom (293 K, diffraction)."], "notes_on_the_results": {"notes": ["DFT reaches this structure both by itself and after a learned potential has taken the relaxation's first steps. No distortion of lower symmetry was looked for, except any that an order of spins or orbitals brings, so the crystal may be unstable against one.", "The strongest bonds, judged by their lengths, form layers, and the shortest contact between those is O–H at 1.66 Å. Between atoms other than H it is O–O at 2.63 Å.", "The relaxed crystal is itself among the listed phases, and the Materials Project or the COD lists a sample in its space group.", "The band gap is indirect, from the zone-boundary point k = (0, 0, 0.5) to a point near k = (0.49, 0.19, −0.22). The least direct gap lies at a point near k = (0.48, 0.19, −0.16). Here k is in the reciprocal axes of the conventional cell."]}, "run_times": {"relaxation_and_ground_state": ["The learned potential PET-OMat, first guess at the structure, which DFT may not use (34 atoms): 16 s on 4 vCPUs (AMD EPYC).", "r²SCAN+rVV10 single point, 15 runs (spin-polarised): from 10 s (34 atoms, 36 k-points, light settings) to 23 s (68 atoms, 18 k-points, light settings) on 16 vCPUs (AMD EPYC), summing to 4.1 min.", "r²SCAN+rVV10 relaxation, 6 runs (34 atoms, spin-polarised): from 18 s (36 k-points, 2 steps) to 75 s (120 k-points, 6 steps) on 16 vCPUs (AMD EPYC), summing to 4.4 min.", "r²SCAN+rVV10 single point with band energies, 3 runs (34 atoms, 120 k-points, spin-polarised): from 45 s (bands at 30 k-points) to 95 s (bands at 108 k-points) on 16 vCPUs (AMD EPYC), summing to 3.3 min.", "Together these used 3.2 vCPU-hours."]}}